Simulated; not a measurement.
{"material": "amorphous SiO₂/largely crystalline HfO₂ with an oxide layer of 75% Ta and 25% In", "family": "dipole layers between amorphous silica and largely crystalline hafnia", "design": {"dopant": "In", "codopant": "Ta", "share": 75}, "added_cations_1e14_per_cm2": {"In": 1.81, "Ta": 5.44}, "method": "Learned potentials made this structure. NEP89 quenched the two films, and PET-MAD relaxed them, and then, with every mass set to 25 u, melted the middle of the stack at 5000 K, held it at 3200 K for 4.5 ps, cooled it to 1400 K in 9 ps and then to 100 K, and relaxed it. r²SCAN at 500 eV (PAW, Γ point, dipole correction) then relaxed it for up to 12 steps, towards 0.12 eV/Å. Atoms tagged 0 stayed where the potentials put them, and those tagged 2 moved as one body. The undoped stacks' and crystalline oxides' values were calculated beforehand in the DFT code, with the same PAW files. A threshold shift is the vacuum step of a blank, which is the same stack with a layer of HfO₂, less this stack's.", "check_against_measurements": "This method missed its check: for six elements, differences between mean shifts were 0.32 V off, where 0.25 was allowed and predicting no change gives 0.44. That supports a large change's direction, and not its size. The other quantities are unchecked. No measured shift was compared for In.", "limits": "There is no silicon channel, gate metal or fixed charge, and the layer was put at the interface by hand. The potentials have no explicit long-range electrostatics. PET-MAD's energies favour large dipoles more than r²SCAN's do, so it probably exaggerates differences between layers. The slab's free faces can set its gap. The melt's height is fixed by an assumed volume for each oxide, which the added thickness mostly repeats.", "note": "This is one small glass. Its step scatters from glass to glass by 0.6 to 1.2 V, depending on the layer, so only the mean of many is a prediction. A state's shares are as the DFT code divides it among the atoms, and another division would give other shares.", "zero_of_the_shifts": "The blank only adds HfO₂ to HfO₂, which should shift nothing, yet its vacuum step lies 0.26 ± 0.05 V from that of the stack with no layer, for an unknown cause. So the zero of these shifts is unsure by about that much, and those from the blank were mostly more negative than the measured ones. This layer's mean shift is negative from the blank and positive from the stack with no layer, so the calculation doesn't show which way it moves a threshold.", "threshold_shift_of_all_cells_V": {"mean": -0.148, "standard_error": 0.063, "cells": 125, "mean_from_the_stack_with_no_layer": 0.108}, "r2SCAN": {"vacuum_step_hafnia_less_silica_eV": -2.14, "slab_gap_eV": 3.216, "highest_filled_state_shares": {"O": 0.94, "Si": 0.05, "Hf": 0.01, "Ta": 0.0, "In": 0.0}, "lowest_empty_state_shares": {"O": 0.45, "Si": 0.02, "Hf": 0.03, "Ta": 0.21, "In": 0.28}, "threshold_shift_V": 0.438, "largest_force_left_eV_per_angstrom": 0.119, "dopants": {"In": {"effective_coordination_number": 4.3, "oxygen_bond_angstrom": 2.136, "share_of_its_oxygens_on_Si": 0.3, "share_of_its_oxygens_on_Hf": 0.8}, "Ta": {"effective_coordination_number": 4.56, "oxygen_bond_angstrom": 1.903, "share_of_its_oxygens_on_Si": 0.39, "share_of_its_oxygens_on_Hf": 0.35}}, "Si_O_Si_bridges": 39, "oxygens_on_one_Si": 18, "O_O_bonds": 0}, "structure_from_the_learned_potentials": {"cell_angstrom": [10.5, 10.5, 30.0], "elements": "O O O O O Si Si Si Si O Si Si O O O O O O O O Si Si O O Si Si O O O O Si O O Si Si O O Si O O Si Si Si Si O Si O O O O O O Si Si O O O Si O O O O O Si O O O O O Si O O Hf O Hf Hf Hf Hf O O O O O O O O O O O Hf O O O O O O O O O O O O O O Hf Hf Hf O O O O O Hf Hf Hf O O O O O Hf Hf Hf Hf Hf Hf O Hf O Hf Hf O O O O O Hf Hf O O Hf O O O O O O Ta O Ta O O O O O O O O Ta In O O In O Ta O Ta Ta O O", "tags": "01101001111001001110010101100011110000111111101110000111000000000011100122111121112121122122212112121221121221212121121212212222112211112122211211111111111111111111111111", "positions_angstrom": [[1.5, 6.109, 8.824], [1.084, 0.067, 11.353], [2.786, 3.953, 14.279], [9.453, 1.032, 5.497], [1.462, 8.056, 11.946], [4.208, 8.184, 6.502], [9.647, 2.476, 6.292], [6.462, 6.824, 17.729], [1.792, 9.213, 10.846], [3.396, 9.39, 10.585], [7.089, 4.121, 9.745], [3.072, 6.487, 8.691], [7.533, 4.379, 8.194], [0.528, 5.712, 12.728], [8.498, 3.562, 5.879], [2.8, 2.696, 7.816], [2.572, 1.663, 10.197], [0.281, 2.554, 10.182], [5.373, 7.147, 12.242], [9.347, 2.106, 7.855], [7.524, 4.675, 6.607], [0.096, 7.135, 12.054], [7.769, 8.031, 7.936], [5.26, 2.468, 12.738], [6.704, 9.218, 7.966], [0.374, 7.246, 9.135], [1.533, 6.185, 16.458], [3.265, 4.152, 5.732], [8.193, 6.123, 6.223], [9.105, 8.671, 5.696], [1.254, 1.7, 11.178], [1.044, 2.318, 15.283], [8.927, 0.831, 9.993], [6.035, 1.895, 11.4], [9.963, 10.041, 6.009], [0.976, 9.902, 5.489], [5.645, 8.907, 6.781], [2.952, 1.328, 8.681], [5.429, 0.41, 11.267], [1.808, 2.427, 12.531], [5.0, 6.024, 11.081], [2.11, 2.409, 14.095], [9.262, 2.263, 10.78], [8.766, 3.481, 15.979], [10.068, 6.872, 10.506], [2.338, 2.895, 6.26], [9.91, 1.885, 12.241], [3.83, 6.59, 10.137], [6.334, 5.465, 10.328], [3.351, 7.867, 7.856], [0.69, 3.065, 6.128], [9.98, 10.101, 7.631], [4.397, 5.188, 6.37], [4.746, 10.108, 10.033], [5.831, 9.1, 9.365], [4.346, 4.825, 11.982], [5.934, 4.643, 6.167], [2.359, 10.478, 6.104], [3.961, 5.355, 7.939], [3.424, 9.337, 5.682], [2.252, 0.192, 7.737], [2.692, 1.472, 5.51], [4.458, 0.77, 8.945], [8.807, 7.499, 6.829], [10.143, 7.243, 7.692], [4.354, 6.725, 5.756], [1.111, 8.659, 9.464], [8.466, 3.669, 10.468], [6.027, 2.9, 10.118], [9.003, 0.622, 8.412], [7.481, 0.161, 7.983], [3.263, 1.295, 14.28], [3.939, 4.968, 24.082], [5.089, 3.217, 24.507], [7.415, 8.433, 20.391], [2.663, 1.327, 20.171], [8.549, 1.435, 13.618], [8.544, 0.355, 17.963], [10.338, 3.227, 24.511], [1.337, 2.905, 20.778], [8.729, 9.502, 16.497], [3.166, 5.359, 19.578], [2.646, 3.225, 24.457], [9.824, 5.262, 19.079], [5.409, 4.968, 22.693], [10.326, 1.249, 18.791], [6.103, 8.074, 18.768], [5.408, 8.47, 22.69], [10.335, 10.226, 24.506], [0.88, 2.292, 17.346], [7.893, 10.224, 24.456], [7.935, 8.474, 22.499], [5.41, 1.471, 22.688], [4.205, 2.572, 20.423], [2.644, 10.222, 24.453], [4.006, 4.901, 16.814], [9.96, 7.227, 15.476], [2.688, 1.477, 22.498], [7.422, 4.127, 16.591], [2.686, 8.475, 22.494], [7.984, 1.659, 19.608], [5.086, 10.22, 24.503], [5.083, 6.718, 24.505], [8.598, 3.23, 14.419], [8.253, 5.14, 20.428], [1.274, 10.226, 22.98], [9.671, 1.7, 20.65], [7.937, 4.972, 22.501], [10.334, 6.723, 24.507], [5.596, 5.425, 14.297], [7.892, 6.727, 24.456], [6.591, 6.513, 20.867], [6.527, 3.221, 22.981], [5.973, 1.498, 19.93], [1.277, 3.227, 22.982], [1.091, 10.307, 20.816], [9.379, 3.554, 20.901], [7.938, 1.476, 22.5], [6.574, 10.205, 20.921], [7.896, 3.224, 24.458], [1.334, 4.812, 19.94], [3.936, 8.47, 24.079], [9.187, 8.473, 24.084], [4.795, 9.575, 18.099], [6.523, 6.72, 22.982], [9.19, 4.973, 24.085], [2.642, 6.725, 24.449], [3.942, 1.47, 24.082], [9.144, 2.083, 16.754], [10.006, 6.45, 17.444], [6.525, 10.222, 22.981], [0.158, 8.475, 22.694], [1.122, 6.712, 20.86], [6.598, 3.577, 20.738], [8.054, 6.848, 17.589], [1.303, 3.958, 18.14], [9.19, 1.476, 24.085], [0.181, 8.386, 20.245], [0.16, 1.479, 22.694], [2.688, 4.97, 22.496], [1.272, 6.724, 22.978], [9.011, 7.158, 20.56], [3.559, 7.133, 14.806], [0.158, 4.974, 22.692], [8.958, 9.55, 19.597], [6.555, 0.155, 18.247], [5.512, 2.576, 18.18], [5.401, 7.478, 14.101], [4.838, 9.32, 13.954], [8.939, 8.648, 14.733], [5.549, 7.163, 16.417], [9.5, 7.876, 12.982], [9.54, 10.302, 14.121], [3.413, 8.115, 17.758], [7.558, 1.743, 11.884], [4.627, 0.046, 16.389], [7.161, 8.045, 14.424], [5.191, 2.867, 15.316], [4.594, 4.008, 13.656], [0.601, 5.503, 14.672], [6.814, 0.753, 14.484], [9.945, 4.595, 16.188], [4.863, 4.703, 20.353], [6.042, 5.378, 18.4], [4.975, 0.557, 14.675], [0.423, 7.888, 18.398], [3.336, 6.656, 16.595], [5.589, 3.835, 16.92], [4.258, 0.085, 19.684], [2.379, 1.38, 18.215]]}, "structure_after_r2SCAN": {"cell_angstrom": [10.5, 10.5, 30.0], "elements": "O O O O O Si Si Si Si O Si Si O O O O O O O O Si Si O O Si Si O O O O Si O O Si Si O O Si O O Si Si Si Si O Si O O O O O O Si Si O O O Si O O O O O Si O O O O O Si O O Hf O Hf Hf Hf Hf O O O O O O O O O O O Hf O O O O O O O O O O O O O O Hf Hf Hf O O O O O Hf Hf Hf O O O O O Hf Hf Hf Hf Hf Hf O Hf O Hf Hf O O O O O Hf Hf O O Hf O O O O O O Ta O Ta O O O O O O O O Ta In O O In O Ta O Ta Ta O O", "tags": "01101001111001001110010101100011110000111111101110000111000000000011100122111121112121122122212112121221121221212121121212212222112211112122211211111111111111111111111111", "positions_angstrom": [[1.5, 6.109, 8.824], [1.112, 0.027, 11.376], [2.843, 3.898, 14.302], [9.453, 1.032, 5.497], [1.522, 8.008, 11.924], [4.208, 8.184, 6.502], [9.647, 2.476, 6.292], [6.637, 6.732, 17.702], [1.827, 9.191, 10.843], [3.431, 9.381, 10.6], [7.12, 4.11, 9.74], [3.072, 6.487, 8.691], [7.533, 4.379, 8.194], [0.612, 5.665, 12.708], [8.498, 3.562, 5.879], [2.8, 2.696, 7.816], [2.553, 1.626, 10.194], [0.298, 2.547, 10.166], [5.436, 7.1, 12.241], [9.347, 2.106, 7.855], [7.524, 4.675, 6.607], [0.172, 7.076, 12.026], [7.769, 8.031, 7.936], [5.4, 2.468, 12.725], [6.704, 9.218, 7.966], [0.382, 7.25, 9.126], [1.72, 6.089, 16.467], [3.265, 4.152, 5.732], [8.193, 6.123, 6.223], [9.105, 8.671, 5.696], [1.235, 1.67, 11.191], [1.184, 2.158, 15.284], [8.957, 0.806, 9.99], [6.134, 1.867, 11.384], [9.963, 10.041, 6.009], [0.976, 9.902, 5.489], [5.645, 8.907, 6.781], [2.952, 1.328, 8.681], [5.476, 0.406, 11.263], [1.867, 2.402, 12.522], [5.006, 5.991, 11.084], [2.208, 2.333, 14.068], [9.279, 2.249, 10.764], [8.947, 3.397, 15.945], [10.093, 6.852, 10.499], [2.338, 2.895, 6.26], [10.012, 1.814, 12.192], [3.84, 6.571, 10.143], [6.339, 5.428, 10.337], [3.351, 7.867, 7.856], [0.69, 3.065, 6.128], [9.98, 10.101, 7.631], [4.397, 5.188, 6.37], [4.762, 10.111, 10.031], [5.841, 9.1, 9.365], [4.358, 4.796, 12.002], [5.934, 4.643, 6.167], [2.359, 10.478, 6.104], [3.961, 5.355, 7.939], [3.424, 9.337, 5.682], [2.252, 0.192, 7.737], [2.692, 1.472, 5.51], [4.458, 0.77, 8.945], [8.807, 7.499, 6.829], [10.143, 7.243, 7.692], [4.354, 6.725, 5.756], [1.131, 8.654, 9.462], [8.497, 3.674, 10.475], [6.096, 2.854, 10.095], [9.003, 0.622, 8.412], [7.481, 0.161, 7.983], [3.407, 1.258, 14.197], [4.106, 4.865, 24.062], [5.256, 3.114, 24.486], [7.577, 8.336, 20.359], [2.847, 1.245, 20.159], [8.681, 1.325, 13.581], [8.721, 0.262, 17.946], [10.506, 3.124, 24.49], [1.516, 2.821, 20.761], [8.891, 9.422, 16.495], [3.318, 5.274, 19.546], [2.814, 3.122, 24.437], [9.986, 5.187, 19.047], [5.576, 4.865, 22.672], [10.5, 1.142, 18.78], [6.275, 7.987, 18.729], [5.575, 8.367, 22.67], [10.502, 10.123, 24.485], [1.048, 2.179, 17.337], [8.06, 10.121, 24.436], [8.102, 8.371, 22.478], [5.577, 1.368, 22.667], [4.38, 2.504, 20.409], [2.811, 10.118, 24.433], [4.178, 4.806, 16.817], [10.17, 7.174, 15.44], [2.855, 1.374, 22.478], [7.59, 4.033, 16.542], [2.853, 8.372, 22.473], [8.164, 1.548, 19.614], [5.253, 10.117, 24.483], [5.251, 6.615, 24.485], [8.762, 3.098, 14.396], [8.422, 5.039, 20.403], [1.441, 10.123, 22.96], [9.85, 1.601, 20.632], [8.104, 4.869, 22.481], [10.502, 6.62, 24.486], [5.726, 5.345, 14.247], [8.059, 6.624, 24.436], [6.738, 6.401, 20.842], [6.695, 3.118, 22.96], [6.159, 1.412, 19.925], [1.444, 3.124, 22.962], [1.247, 10.214, 20.801], [9.557, 3.463, 20.877], [8.106, 1.373, 22.479], [6.735, 10.096, 20.905], [8.063, 3.121, 24.437], [1.492, 4.717, 19.911], [4.104, 8.366, 24.059], [9.354, 8.37, 24.064], [4.969, 9.52, 18.085], [6.69, 6.617, 22.961], [9.357, 4.87, 24.065], [2.81, 6.622, 24.429], [4.109, 1.367, 24.061], [9.31, 2.016, 16.758], [10.177, 6.36, 17.397], [6.692, 10.119, 22.96], [0.325, 8.372, 22.674], [1.273, 6.605, 20.843], [6.768, 3.471, 20.717], [8.226, 6.766, 17.543], [1.44, 3.854, 18.118], [9.358, 1.372, 24.065], [0.344, 8.281, 20.22], [0.327, 1.376, 22.674], [2.855, 4.867, 22.476], [1.44, 6.621, 22.957], [9.163, 7.051, 20.549], [3.7, 7.042, 14.83], [0.325, 4.871, 22.672], [9.125, 9.441, 19.586], [6.734, 0.056, 18.238], [5.7, 2.472, 18.167], [5.527, 7.402, 14.1], [4.938, 9.24, 13.949], [9.087, 8.553, 14.71], [5.706, 7.042, 16.394], [9.571, 7.809, 12.962], [9.688, 10.216, 14.114], [3.612, 8.04, 17.777], [7.665, 1.716, 11.858], [4.778, -0.006, 16.371], [7.288, 7.966, 14.446], [5.305, 2.785, 15.306], [4.672, 3.954, 13.654], [0.866, 5.44, 14.641], [6.928, 0.663, 14.418], [10.117, 4.526, 16.117], [5.037, 4.627, 20.316], [6.237, 5.282, 18.382], [5.094, 0.483, 14.64], [0.594, 7.782, 18.382], [3.518, 6.574, 16.632], [5.759, 3.732, 16.902], [4.433, 0.009, 19.682], [2.556, 1.292, 18.211]]}, "run_times": ["melt and quench of 2 cells with the learned potential PET-MAD, 64 runs (170 atoms): 2,376 to 5,275 s each on 4 vCPUs (AMD EPYC, Intel Xeon).", "r²SCAN relaxation, 128 runs (170 atoms): 103 to 959 s each on 16 vCPUs (AMD EPYC, Intel Xeon).", "HSE06 single point, 4 runs (170 atoms): 453 to 756 s each on 16 vCPUs (AMD EPYC, Intel Xeon)."]}